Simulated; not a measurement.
{"formula": "C10H18OS4", "space_group": "P2_1", "property": "effective masses", "method": {"name": "r²SCAN+rVV10 without spin–orbit coupling or phonons, as the bare bands' conductivity masses, averaged over each edge's carriers at 300 K", "program": "The DFT code and BoltzTraP2 26.3.1"}, "notes": ["A carrier's mass is the harmonic mean over directions.", "The distance to the next band is the least at one k-point, among the states within 0.1 eV of the edge.", "A density-of-states mass gives the effective density of states at 300 K, and can lie under the conductivity mass where a band isn't parabolic.", "Coordinates of k are in the reciprocal axes of the conventional cell.", "The remaining notes are on the crystal's structure and ground state.", "In a crystal of molecules, the gap in r²SCAN+rVV10 was typically 35 to 45% narrower than by G₀W₀ in our tests."], "structure": {"cell": {"a": 4.779, "b": 14.931, "c": 9.213, "beta": 99.87}, "sites": [["C", "2a", 0.0094, 0, 0.0288], ["C", "2a", 0.0563, 0.6675, 0.2101], ["C", "2a", 0.1363, 0.6779, 0.058], ["C", "2a", 0.2118, 0.6113, 0.5498], ["C", "2a", 0.2194, 0.7342, 0.3175], ["C", "2a", 0.2964, 0.4754, 0.967], ["C", "2a", 0.3041, 0.3471, 0.1894], ["C", "2a", 0.3653, 0.4088, 0.4485], ["C", "2a", 0.477, 0.4069, 0.3044], ["C", "2a", 0.4887, 0.083, 0.4619], ["H", "2a", 0.0678, 0.9886, 0.9208], ["H", "2a", 0.0536, 0.5692, 0.4823], ["H", "2a", 0.0983, 0.5989, 0.2498], ["H", "2a", 0.0775, 0.3553, 0.1931], ["H", "2a", 0.1528, 0.9598, 0.1078], ["H", "2a", 0.1087, 0.7475, 0.0221], ["H", "2a", 0.1718, 0.179, 0.7972], ["H", "2a", 0.1766, 0.6058, 0.6637], ["H", "2a", 0.1476, 0.4349, 0.4289], ["H", "2a", 0.1611, 0.8026, 0.2815], ["H", "2a", 0.3585, 0.6605, 0.0577], ["H", "2a", 0.3577, 0.2778, 0.2231], ["H", "2a", 0.344, 0.4855, 0.8562], ["H", "2a", 0.3449, 0.3396, 0.4848], ["H", "2a", 0.3343, 0.1232, 0.3886], ["H", "2a", 0.449, 0.7277, 0.3223], ["H", "2a", 0.4449, 0.5158, 0.0431], ["H", "2a", 0.4429, 0.0903, 0.5734], ["O", "2a", 0.3176, 0.9492, 0.7172], ["S", "2a", 0.0895, 0.1153, 0.0847], ["S", "2a", 0.139, 0.7281, 0.5032], ["S", "2a", 0.3774, 0.358, 0.0047], ["S", "2a", 0.415, 0.9677, 0.4042]], "relaxed_in": "r²SCAN+rVV10", "starting_structure": "a measured one from the Crystallography Open Database"}, "values": {"electron_mass_mₑ": 7.8, "electron_masses_by_direction_mₑ": {"along a": 3.3, "along b": 20, "normal to the ab plane": 33}, "electron_density_of_states_mass_mₑ": 8.4, "effective_density_of_conduction_states_at_300_K_per_cm3": 6.1e+20, "conduction_bottom_at": "near k = (0.44, 0, −0.14)", "distance_to_the_next_conduction_band_eV": 0.0, "hole_mass_mₑ": 10, "hole_masses_by_direction_mₑ": {"along a": 8.2, "along b": 10, "normal to the ab plane": 15}, "hole_density_of_states_mass_mₑ": 7.4, "effective_density_of_valence_states_at_300_K_per_cm3": 5.1e+20, "valence_top_at": "Γ", "distance_to_the_next_valence_band_eV": 0.0}, "ground_state": {"method": "r²SCAN+rVV10", "program": "dft", "energy_above_hull_meV_per_atom": 105, "magnetic_order": "none"}, "notes_on_the_results": {"notes": ["The interpolation failed our checks on a uniform k-mesh of 108 points, so these masses are from one of 252, with any finer points near the band edges."], "on_the_method": {"known_error": "We have no test on crystals of molecules or on bands as narrow as its electrons' and holes', whose masses depend strongly on the functional, and whose real carriers often hop as small polarons."}}, "run_times": {"this_property": ["r²SCAN+rVV10 single point with band energies, 11 runs (66 atoms, 16 k-points): from 11 s (bands at 1 k-point) to 2.6 min (bands at 320 k-points) on 16 vCPUs (AMD EPYC), summing to 15 min.", "BoltzTraP2, band interpolation and Boltzmann transport, 2 runs (66 atoms, 8 bands): 3 s (140 irreducible k-points) and 7 s (751 irreducible k-points) on 4 vCPUs (Intel Xeon).", "Together these used 3.9 vCPU-hours."]}}